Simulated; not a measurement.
{"material": "amorphous SiO₂/largely crystalline HfO₂ with an oxide layer of 75% Sr and 25% Te", "family": "dipole layers between amorphous silica and largely crystalline hafnia", "design": {"dopant": "Te", "codopant": "Sr", "share": 75}, "added_cations_1e14_per_cm2": {"Sr": 5.44, "Te": 1.81}, "method": "Learned potentials made this structure. NEP89 quenched the two films, and PET-MAD relaxed them, and then, with every mass set to 25 u, melted the middle of the stack at 5000 K, held it at 3200 K for 4.5 ps, cooled it to 1400 K in 9 ps and then to 100 K, and relaxed it. r²SCAN at 500 eV (PAW, Γ point, dipole correction) then relaxed it for up to 12 steps, towards 0.12 eV/Å. Atoms tagged 0 stayed where the potentials put them, and those tagged 2 moved as one body. The undoped stacks' and crystalline oxides' values were calculated beforehand in the DFT code, with the same PAW files. A threshold shift is the vacuum step of a blank, which is the same stack with a layer of HfO₂, less this stack's.", "check_against_measurements": "This method missed its check: for six elements, differences between mean shifts were 0.32 V off, where 0.25 was allowed and predicting no change gives 0.44. That supports a large change's direction, and not its size. The other quantities are unchecked. Measured with Sr alone, in other stacks: the most negative of five caps of unknown dose (Kirsch et al., Applied Physics Letters, 2008), whose shifts were 0.25 to 0.6 V in size (Sivasubramani et al., VLSI Symposium 2007). No measured shift was compared for Te.", "limits": "There is no silicon channel, gate metal or fixed charge, and the layer was put at the interface by hand. The potentials have no explicit long-range electrostatics. PET-MAD's energies favour large dipoles more than r²SCAN's do, so it probably exaggerates differences between layers. The slab's free faces can set its gap. The melt's height is fixed by an assumed volume for each oxide, which the added thickness mostly repeats.", "note": "This is one small glass. Its step scatters from glass to glass by 0.6 to 1.2 V, depending on the layer, so only the mean of many is a prediction. A state's shares are as the DFT code divides it among the atoms, and another division would give other shares.", "zero_of_the_shifts": "The blank only adds HfO₂ to HfO₂, which should shift nothing, yet its vacuum step lies 0.26 ± 0.05 V from that of the stack with no layer, for an unknown cause. So the zero of these shifts is unsure by about that much, and those from the blank were mostly more negative than the measured ones.", "threshold_shift_of_all_cells_V": {"mean": -1.175, "standard_error": 0.09, "cells": 128, "mean_from_the_stack_with_no_layer": -0.911}, "r2SCAN": {"vacuum_step_hafnia_less_silica_eV": 0.706, "slab_gap_eV": 2.909, "highest_filled_state_shares": {"Si": 0.0, "O": 0.94, "Hf": 0.05, "Sr": 0.0, "Te": 0.0}, "lowest_empty_state_shares": {"Si": 0.02, "O": 0.46, "Hf": 0.0, "Sr": 0.02, "Te": 0.5}, "threshold_shift_V": -1.327, "largest_force_left_eV_per_angstrom": 0.085, "dopants": {"Sr": {"effective_coordination_number": 5.67, "oxygen_bond_angstrom": 2.534, "share_of_its_oxygens_on_Si": 0.42, "share_of_its_oxygens_on_Hf": 0.58}, "Te": {"effective_coordination_number": 2.99, "oxygen_bond_angstrom": 1.88, "share_of_its_oxygens_on_Si": 0.17, "share_of_its_oxygens_on_Hf": 0.33}}, "Si_O_Si_bridges": 43, "oxygens_on_one_Si": 10, "O_O_bonds": 0}, "structure_from_the_learned_potentials": {"cell_angstrom": [10.5, 10.5, 30.0], "elements": "Si O O Si Si O O O O Si O O O Si O Si O Si O O O O Si O Si Si Si Si O O Si O O O Si Si Si Si O O O O Si O O O Si O O O O O O O O Si O O O O O O O O O Si O Si O Si O Si O O O Hf O O Hf O Hf Hf Hf O O Hf Hf O Hf O O O Hf O Hf O O O O O Hf Hf O O Hf O Hf O O O O O O Hf Hf O O Hf O O O O O Hf O Hf O O O Hf O Hf O O O Hf Hf O O Hf O O O O Sr O O O O O Sr O O O Te O Sr Sr Sr O Sr Te", "tags": "011110101110101011011100011100110011010010000101001111111101111000100001212211212121211222211211112122212211112111122122121122222212211212112121111111111111111111", "positions_angstrom": [[6.169, 8.598, 8.788], [0.682, 0.206, 11.867], [9.746, 3.182, 9.998], [9.912, 10.052, 11.154], [10.096, 6.433, 14.912], [3.147, 6.063, 7.029], [2.923, 6.743, 14.328], [7.966, 6.501, 6.286], [5.609, 8.037, 10.253], [8.405, 7.826, 12.472], [9.104, 7.072, 13.717], [3.481, 0.656, 8.449], [4.237, 8.27, 12.547], [1.668, 5.991, 7.719], [6.791, 7.835, 12.749], [1.436, 3.488, 6.42], [2.274, 9.256, 13.923], [4.953, 8.309, 17.884], [7.749, 8.847, 8.98], [0.654, 5.337, 14.141], [4.992, 1.124, 10.486], [1.86, 7.358, 11.906], [9.06, 3.06, 6.766], [9.16, 4.525, 7.41], [2.323, 1.757, 8.637], [10.244, 3.895, 11.366], [4.058, 4.808, 12.051], [1.764, 6.196, 10.759], [2.502, 4.258, 5.407], [5.231, 5.897, 5.629], [8.915, 7.922, 9.633], [8.985, 4.254, 12.374], [0.892, 1.212, 9.158], [1.892, 6.64, 9.199], [5.462, 7.546, 11.801], [1.364, 1.447, 12.692], [6.396, 6.218, 6.773], [2.75, 7.954, 13.189], [6.425, 4.864, 7.71], [9.197, 1.808, 7.799], [6.229, 10.494, 13.921], [5.918, 7.503, 7.629], [6.14, 3.351, 7.133], [2.119, 2.193, 7.084], [5.834, 2.175, 8.203], [2.922, 2.676, 9.85], [3.899, 4.96, 6.057], [3.043, 5.237, 10.899], [10.445, 3.09, 5.825], [4.702, 3.563, 6.384], [1.099, 8.664, 18.322], [2.958, 1.468, 12.25], [0.432, 5.309, 11.014], [0.714, 2.867, 12.15], [6.619, 4.636, 14.095], [3.862, 2.132, 11.084], [4.721, 3.387, 11.657], [9.112, 0.702, 10.315], [7.493, 2.953, 6.251], [5.223, 5.938, 12.015], [8.51, 7.148, 11.014], [10.177, 8.865, 10.059], [1.12, 1.385, 14.254], [9.209, 6.753, 8.617], [0.376, 6.528, 6.799], [5.028, 0.92, 8.867], [8.977, 9.359, 12.326], [9.854, 1.72, 9.282], [5.696, 10.062, 8.367], [9.309, 6.097, 7.169], [1.32, 4.409, 7.78], [2.294, 5.239, 14.488], [7.371, 10.176, 22.775], [5.661, 3.808, 20.937], [2.118, 2.44, 24.541], [5.622, 3.812, 23.066], [0.523, 7.44, 15.679], [5.563, 8.835, 21.001], [3.873, 6.395, 24.168], [0.658, 0.789, 19.708], [2.121, 3.81, 23.068], [7.271, 7.823, 20.409], [9.121, 9.062, 23.068], [9.519, 3.458, 20.287], [5.624, 5.25, 24.592], [0.242, 7.884, 19.959], [0.78, 4.5, 20.024], [7.37, 7.65, 22.584], [0.373, 6.397, 24.168], [0.368, 7.649, 22.584], [9.121, 7.692, 24.541], [1.961, 6.414, 20.09], [2.144, 10.302, 18.937], [5.623, 0.0, 24.591], [5.714, 5.16, 19.168], [4.839, 8.517, 16.317], [4.328, 2.28, 16.109], [9.677, 0.508, 17.226], [2.118, 7.69, 24.543], [9.093, 8.597, 21.047], [2.12, 9.061, 23.069], [7.373, 6.397, 24.167], [3.866, 7.649, 22.585], [8.048, 8.926, 15.91], [0.371, 1.148, 24.166], [0.371, 10.175, 22.778], [4.037, 2.619, 20.481], [2.066, 8.97, 20.811], [10.292, 5.991, 18.925], [5.367, 6.398, 20.681], [0.367, 2.398, 22.582], [3.189, 4.452, 13.378], [7.649, 6.0, 19.678], [9.914, 1.904, 18.704], [8.576, 5.116, 18.012], [9.121, 0.0, 24.592], [3.865, 2.398, 22.582], [7.17, 2.298, 20.427], [0.373, 4.926, 22.778], [2.122, 10.499, 24.592], [2.289, 3.65, 20.982], [5.619, 2.442, 24.537], [8.208, 0.911, 19.351], [3.809, 7.662, 20.48], [2.124, 5.249, 24.593], [3.872, 1.148, 24.166], [9.118, 2.442, 24.537], [3.872, 4.925, 22.778], [5.619, 7.691, 24.54], [9.122, 3.812, 23.066], [1.131, 3.407, 18.414], [7.372, 1.148, 24.164], [3.871, 10.174, 22.778], [4.444, 6.786, 18.362], [4.131, 3.866, 18.699], [5.621, 9.062, 23.067], [8.13, 9.841, 17.863], [7.367, 2.401, 22.581], [6.98, 0.702, 16.507], [2.97, 2.629, 17.391], [9.122, 5.25, 24.592], [3.324, 1.473, 19.065], [7.372, 4.927, 22.776], [8.976, 8.33, 18.743], [4.07, 0.086, 15.065], [3.88, 9.094, 18.851], [8.148, 2.459, 14.371], [6.702, 5.497, 17.273], [9.148, 3.321, 17.344], [9.13, 5.619, 15.933], [2.039, 6.544, 17.445], [5.57, 1.29, 20.46], [6.45, 8.621, 18.484], [2.13, 0.724, 17.043], [7.333, 3.388, 12.948], [2.326, 4.504, 15.929], [6.52, 3.099, 16.402], [0.63, 9.808, 15.667], [10.342, 3.208, 15.282], [7.073, 3.555, 18.85], [6.658, 6.918, 15.314], [7.784, 0.106, 14.884]]}, "structure_after_r2SCAN": {"cell_angstrom": [10.5, 10.5, 30.0], "elements": "Si O O Si Si O O O O Si O O O Si O Si O Si O O O O Si O Si Si Si Si O O Si O O O Si Si Si Si O O O O Si O O O Si O O O O O O O O Si O O O O O O O O O Si O Si O Si O Si O O O Hf O O Hf O Hf Hf Hf O O Hf Hf O Hf O O O Hf O Hf O O O O O Hf Hf O O Hf O Hf O O O O O O Hf Hf O O Hf O O O O O Hf O Hf O O O Hf O Hf O O O Hf Hf O O Hf O O O O Sr O O O O O Sr O O O Te O Sr Sr Sr O Sr Te", "tags": "011110101110101011011100011100110011010010000101001111111101111000100001212211212121211222211211112122212211112111122122121122222212211212112121111111111111111111", "positions_angstrom": [[6.169, 8.598, 8.788], [0.687, 0.246, 11.798], [9.732, 3.202, 9.954], [9.916, 10.074, 11.112], [10.177, 6.596, 14.812], [3.147, 6.063, 7.029], [2.978, 6.866, 14.265], [7.966, 6.501, 6.286], [5.597, 8.038, 10.216], [8.401, 7.882, 12.417], [9.154, 7.171, 13.629], [3.481, 0.656, 8.449], [4.235, 8.336, 12.463], [1.668, 5.991, 7.719], [6.792, 7.9, 12.686], [1.436, 3.488, 6.42], [2.314, 9.413, 13.839], [5.042, 8.72, 17.697], [7.749, 8.847, 8.98], [0.698, 5.45, 14.063], [4.999, 1.153, 10.474], [1.849, 7.433, 11.885], [9.06, 3.06, 6.766], [9.16, 4.525, 7.41], [2.323, 1.757, 8.637], [10.271, 3.945, 11.297], [4.054, 4.86, 12.032], [1.759, 6.252, 10.768], [2.502, 4.258, 5.407], [5.231, 5.897, 5.629], [8.926, 7.935, 9.62], [9.079, 4.332, 12.349], [0.892, 1.212, 9.158], [1.892, 6.64, 9.199], [5.46, 7.584, 11.773], [1.364, 1.496, 12.614], [6.396, 6.218, 6.773], [2.761, 8.081, 13.148], [6.425, 4.864, 7.71], [9.197, 1.808, 7.799], [6.245, 10.618, 13.75], [5.918, 7.503, 7.629], [6.14, 3.351, 7.133], [2.119, 2.193, 7.084], [5.834, 2.175, 8.203], [2.942, 2.704, 9.809], [3.899, 4.96, 6.057], [3.017, 5.268, 10.9], [10.445, 3.09, 5.825], [4.702, 3.563, 6.384], [1.264, 9.028, 18.073], [2.97, 1.488, 12.211], [0.423, 5.368, 10.938], [0.788, 2.917, 12.006], [6.761, 5.038, 14.036], [3.872, 2.169, 11.06], [4.705, 3.434, 11.63], [9.091, 0.71, 10.284], [7.493, 2.953, 6.251], [5.23, 5.972, 11.946], [8.512, 7.158, 10.984], [10.19, 8.885, 10.018], [1.078, 1.493, 14.16], [9.209, 6.753, 8.617], [0.376, 6.528, 6.799], [5.028, 0.92, 8.867], [8.953, 9.41, 12.252], [9.854, 1.72, 9.282], [5.696, 10.062, 8.367], [9.309, 6.097, 7.169], [1.32, 4.409, 7.78], [2.322, 5.381, 14.438], [7.48, 10.654, 22.573], [5.759, 4.263, 20.745], [2.227, 2.918, 24.339], [5.731, 4.289, 22.863], [0.641, 7.623, 15.495], [5.674, 9.311, 20.788], [3.982, 6.873, 23.966], [0.654, 1.016, 19.53], [2.23, 4.288, 22.866], [7.345, 8.258, 20.242], [9.23, 9.54, 22.866], [9.563, 3.87, 20.129], [5.733, 5.728, 24.39], [0.333, 8.33, 19.746], [0.838, 4.932, 19.915], [7.479, 8.128, 22.382], [0.482, 6.875, 23.966], [0.477, 8.127, 22.382], [9.23, 8.169, 24.339], [2.056, 6.86, 19.91], [2.243, 10.696, 18.768], [5.732, 0.478, 24.389], [5.802, 5.598, 19.014], [4.894, 8.871, 16.125], [4.38, 2.599, 15.939], [9.734, 0.976, 16.993], [2.227, 8.168, 24.341], [9.186, 9.026, 20.83], [2.229, 9.539, 22.867], [7.482, 6.874, 23.965], [3.975, 8.127, 22.383], [8.218, 9.272, 15.707], [0.48, 1.625, 23.964], [0.48, 10.652, 22.576], [4.133, 3.069, 20.291], [2.186, 9.417, 20.605], [10.364, 6.397, 18.792], [5.476, 6.867, 20.512], [0.476, 2.876, 22.38], [3.228, 4.531, 13.384], [7.729, 6.447, 19.492], [10.032, 2.289, 18.57], [8.655, 5.453, 17.9], [9.23, 0.478, 24.389], [3.974, 2.876, 22.38], [7.276, 2.729, 20.262], [0.482, 5.404, 22.576], [2.231, 10.977, 24.39], [2.418, 4.149, 20.786], [5.728, 2.919, 24.335], [8.275, 1.333, 19.154], [3.905, 8.114, 20.299], [2.233, 5.726, 24.391], [3.981, 1.625, 23.964], [9.228, 2.919, 24.335], [3.981, 5.403, 22.576], [5.728, 8.169, 24.337], [9.231, 4.29, 22.864], [1.178, 3.772, 18.339], [7.481, 1.626, 23.962], [3.98, 10.652, 22.576], [4.529, 7.21, 18.195], [4.257, 4.255, 18.47], [5.73, 9.54, 22.865], [8.21, 10.294, 17.683], [7.476, 2.879, 22.379], [6.993, 0.98, 16.271], [3.03, 3.007, 17.222], [9.232, 5.728, 24.389], [3.32, 1.897, 18.957], [7.481, 5.405, 22.574], [9.145, 8.816, 18.492], [4.093, 0.401, 14.909], [4.013, 9.55, 18.654], [8.029, 2.739, 14.288], [6.785, 5.864, 17.138], [9.195, 3.646, 17.224], [9.205, 5.876, 15.866], [2.165, 6.863, 17.318], [5.662, 1.751, 20.222], [6.562, 9.004, 18.247], [2.167, 1.133, 16.883], [7.323, 3.737, 12.887], [2.355, 4.702, 15.898], [6.552, 3.407, 16.358], [0.66, 9.991, 15.664], [10.306, 3.296, 15.198], [7.167, 3.986, 18.702], [6.752, 7.294, 15.278], [7.809, 0.376, 14.663]]}, "run_times": ["melt and quench of 2 cells with the learned potential PET-MAD, 64 runs (162 atoms): 2,706 to 5,179 s each on 4 vCPUs (AMD EPYC, Intel Xeon).", "r²SCAN relaxation, 128 runs (162 atoms): 121 to 1,333 s each on 16 vCPUs (AMD EPYC, Intel Xeon).", "HSE06 single point, 4 runs (162 atoms): 609 to 1,243 s each on 16 vCPUs (AMD EPYC, Intel Xeon)."]}